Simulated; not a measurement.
{"formula": "CrN6H18I7", "space_group": "C2/m", "property": "band gap", "method": {"name": "HSE06, without phonons or spin–orbit coupling, but for the values that name the coupling", "program": "dft", "known_error": "In our tests on 44 magnetic insulators of 3d metals, HSE06 missed the measured gap, mostly an edge of absorption, by 0.7 eV on average, and was usually too wide."}, "notes": ["The least direct gap is taken within one spin.", "HSE06's band edges were sought on its k-mesh, at points where the ground state's bands lie at or near their edges, and where its own levels pointed to a narrower gap. So a place that symmetry doesn't fix is usually taken from those bands, and is only rough.", "That is with the moments along c, and is only an estimate, since a magnet's band edges may be other states in the two methods.", "Coordinates of k are in the reciprocal axes of the conventional cell.", "The remaining notes are on the crystal's structure and ground state.", "r²SCAN+U+rVV10 can choose the wrong magnetic order, or give one to a crystal that really has none."], "caution": "The crystal's structure or ground state is in some doubt; see the notes after the results.", "structure": {"cell": {"a": 15.929, "b": 7.78, "c": 9.446, "beta": 121.93}, "sites": [["Cr", "2a", 0, 0, 0], ["N", "4i", 0.1422, 0, 0.0443], ["N", "8j", 0.0437, 0.1923, 0.1803], ["H", "4i", 0.1948, 0, 0.1699], ["H", "8j", 0.014, 0.2682, 0.839], ["H", "8j", 0.0929, 0.2761, 0.1783], ["H", "8j", 0.0774, 0.1511, 0.301], ["H", "8j", 0.1585, 0.1044, -0.0024], ["I", "2d", 0, 0.5, 0.5], ["I", "4i", 0.1021, 0, 0.6262], ["I", "4i", 0.3116, 0, 0.4864], ["I", "4i", 0.3339, 0, 0.9575]], "relaxed_in": "r²SCAN+U+rVV10 (U = 1 eV on Cr)", "starting_structure": "a calculated one from the Materials Project"}, "values": {"band_gap_eV": 2.35, "gap_type": "between opposite spins", "valence_top_at": "Γ", "conduction_bottom_at": "near k = (0, 0, 0.33)", "least_direct_gap_eV": 2.36, "least_direct_gap_at": "near k = (0, 0, 0.33)", "band_gap_with_spin_orbit_eV": 2.18, "sizes_of_the_largest_moments_within_atomic_spheres_μB": {"Cr": 2.57}}, "ground_state": {"method": "r²SCAN+U+rVV10", "program": "dft", "energy_above_hull_meV_per_atom": 18, "band_gap_eV": 1.73, "band_gap_with_spin_orbit_eV": 1.56, "magnetic_order": "ferromagnetic", "kind_of_order_is_decided_in_this_method": false}, "notes_on_the_results": {"notes": ["The valence top is in the majority spin, and the conduction bottom in the other.", "At their nearest, the two edges' k-points lie 0.26 Å⁻¹ apart.", "The gap with spin–orbit coupling is HSE06's, less the 0.17 eV that the coupling takes from the gap in r²SCAN+U+rVV10 on this structure.", "The remaining notes are on the crystal's structure and ground state.", "The magnetic order is undecided, since the lowest states are too close to rank with confidence. The spins lie 7.8 Å or more apart and hardly couple, so they would be paramagnetic at all but the lowest temperatures."]}, "run_times": {"this_property": ["HSE06 single point with band energies (32 atoms, 16 k-points, bands at 5 k-points, spin-polarised): 57 s on 16 vCPUs (AMD EPYC)."]}}